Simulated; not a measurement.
{"formula": "Ti2Ta4C3Sb3", "space_group": "C2/c", "property": "Bader charges", "method": {"name": "r²SCAN, with Bader's analysis of the density", "program": "our DFT code", "known_error": "In our tests on over 100 crystals, our DFT code's and VASP's mean charges of an element differed by 0.01 e in the median, and by about 0.3 e at most, in perchlorates, where our DFT code's match a calculation with all the electrons."}, "notes": ["A Bader charge is not an oxidation state: in a salt it's usually smaller, and in an alloy it also counts how the atoms share the space.", "Our own script averages the atoms' charges, and gives any maximum of the density on a bond between two like atoms of a non-metal or metalloid to those atoms.", "Electrons between the atoms, as in an electride, count as an atom's unless the density has a maximum there.", "The values leave out spin–orbit coupling."], "values": {"mean_charges_e": {"Ti": 1.48, "Ta": 1.45, "C": -2.03, "Sb": -0.89}, "mean_basin_volumes_Å3": {"Ti": 9.6, "Ta": 13.5, "C": 12.6, "Sb": 25.0}}, "structure": {"cell": {"a": 10.047, "b": 5.802, "c": 13.216, "beta": 104.69}, "sites": [["Ti", "8f", 0.0537, 0.082, 0.9158], ["Ta", "8f", 0.1106, 0.4134, 0.0823], ["Ta", "8f", 0.2242, 0.418, 0.4178], ["C", "4c", 0.25, 0.25, 0], ["C", "8f", 0.0823, 0.2468, 0.5], ["Sb", "4e", 0, 0.5879, 0.25], ["Sb", "8f", 0.1643, 0.0808, 0.2501]], "relaxed_in": "r²SCAN", "starting_structure": "a calculated one from the Open Quantum Materials Database"}, "ground_state": {"method": "r²SCAN", "program": "our DFT code", "energy_above_hull_meV_per_atom": 99, "magnetic_order": "none"}, "run_times": {"this_property": ["Our DFT code, r²SCAN single point with Bader charges (24 atoms, 240 k-points): 71 s on 16 vCPUs (Intel Xeon)."]}}